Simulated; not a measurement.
{"formula": "Bi2(SO4)3", "space_group": "C2/c", "property": "band gap", "method": {"name": "HSE06, without phonons or spin–orbit coupling, but for the values that name the coupling", "program": "dft", "known_error": "In our tests on 56 compounds of Tl, Pb or Bi, HSE06 without spin–orbit coupling missed the measured gap by 0.5 eV on average, and was usually too wide."}, "notes": ["The change that spin–orbit coupling makes to the gap is from HSE06 made self-consistent with it.", "In our tests on 16 gaps under 4 eV, HSE06 with the coupling was 0.2 eV narrower than measured on average, and it can be 1 eV narrower in an ionic crystal.", "Coordinates of k are in the reciprocal axes of the conventional cell.", "The remaining notes are on the crystal's structure and ground state.", "A crystal with this formula and space group has been made, but this one began from another, predicted structure, and needn't have the same arrangement of atoms."], "structure": {"cell": {"a": 15.948, "b": 9.319, "c": 9.717, "beta": 125.91}, "sites": [["Bi", "8f", 0.1099, 0.2507, 0.068], ["S", "4e", 0, 0.0256, 0.25], ["S", "8f", 0.1327, 0.398, 0.7518], ["O", "8f", 0.0538, 0.1154, 0.2004], ["O", "8f", 0.0591, 0.2809, 0.6425], ["O", "8f", 0.0796, 0.0635, 0.8957], ["O", "8f", 0.0833, 0.4614, 0.1845], ["O", "8f", 0.16, 0.3805, 0.9258], ["O", "8f", 0.2261, 0.3844, 0.7567]], "relaxed_in": "r²SCAN", "starting_structure": "a calculated one from the Alexandria database"}, "values": {"band_gap_eV": 5.61, "gap_type": "direct", "valence_top_at": "zone-boundary point k = (1, 0, 0)", "conduction_bottom_at": "zone-boundary point k = (1, 0, 0)", "least_direct_gap_eV": 5.61, "band_gap_with_spin_orbit_eV": 4.5, "gap_type_with_spin_orbit": "indirect", "least_direct_gap_with_spin_orbit_eV": 4.58}, "ground_state": {"method": "r²SCAN", "program": "dft", "energy_above_hull_meV_per_atom": 32, "band_gap_eV": 4.69, "band_gap_with_spin_orbit_eV": 3.61, "magnetic_order": "none"}, "notes_on_the_results": {"notes": ["The remaining notes are on the crystal's structure and ground state.", "The crystal lies 32 meV per atom above another structure of this formula, one from the Materials Project in space group C2/c too but with its atoms arranged differently."]}, "run_times": {"this_property": ["HSE06 single point (34 atoms, 2×2×2 k-mesh): 18 s on 16 vCPUs (AMD EPYC).", "HSE06 single point with band energies (34 atoms, 9 k-points, bands at 2 k-points): 35 s on 16 vCPUs (AMD EPYC).", "HSE06+SOC single point with band energies (34 atoms, 9 k-points, bands at 2 k-points): 4.6 min on 32 vCPUs (Intel Xeon).", "Together these used 2.7 vCPU-hours."]}}